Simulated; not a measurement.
{"formula": "TmCo4B", "space_group": "P6/mmm", "property": "magnetic ground state among collinear orders", "method": {"name": "r²SCAN", "program": "our DFT code", "known_error": "On metals of V to Ni other than oxides and halides in our tests, it told rightly whether a magnet has a net moment or is an antiferromagnet in 82 of 96, made strong magnets' net moments 14% too large on average, and gave moments to 13 of 22 that have no magnetic order. Its competing phases and elements may have used one too. Put on one zero, their energies agreed within 0.13 meV per atom in nine of ten, but about one magnetic run in fifty ended in another state."}, "notes": ["The moments are spins alone, and a site's is that within a sphere whose radius is about 0.4 of its atom's shortest bond.", "A label such as Tm1 counts that element's sites, in the structure's order.", "Moments that are too large can reverse the polarisation's sign, as they do in iron.", "Tm is calculated as trivalent, with its 4f electrons held in the core, so their moment and levels are left out. Its PAW file is pslibrary's, regenerated with an added f projector that was set by agreement with VASP.", "r²SCAN puts the magnetic metals Cr, Fe and Co too low in energy beside many of their compounds, so one that has been made can seem unstable, most of all where that element is among its competing phases.", "In our tests r²SCAN made most magnetic metals' net moments too large, a few by over half. A weak moment can be several times too large, and even a large one may not be real."], "caution": "Some of these results are doubtful; see the notes after them.", "values": {"magnetic_order_without_4f_moments": "ferromagnetic", "kind_of_order_is_decided_in_this_method": false, "net_moment_without_4f_moments_μB_per_formula_unit": 4.51, "magnetisation_without_4f_moments_T": 0.73, "site_moments_without_4f_moments_μB": {"Tm1": -0.16, "Tm2": -0.17, "Co1": 1.91, "Co2": [1.31, 1.05], "B": -0.07}, "spin_polarisation_at_fermi_level_percent_without_4f_moments": -31, "list_of_orders": [{"order": "parallel spins with another filling of the orbitals", "energy_meV_per_magnetic_atom": -6.9}, {"order": "spins opposed in none of the Co1–Co2 pairs at 2.40 Å and half of the Co2–Co2 pairs at 2.91 Å", "energy_meV_per_magnetic_atom": 0.0}, {"order": "parallel spins", "energy_meV_per_magnetic_atom": 0}]}, "structure": {"cell": {"a": 4.97, "c": 6.744}, "sites": [["Tm", "1a", 0, 0, 0], ["Tm", "1b", 0, 0, 0.5], ["Co", "2c", "1/3", "2/3", 0], ["Co", "6i", 0.5, 0, 0.2856], ["B", "2d", "1/3", "2/3", 0.5]], "relaxed_in": "r²SCAN", "starting_structure": "a calculated one from the Materials Project"}, "ground_state": {"method": "r²SCAN", "program": "our DFT code", "energy_above_hull_meV_per_atom": 46}, "notes_on_the_results": {"notes": ["By their coarse meshes of k-points, the list's energies can be several meV off.", "The polarisation is averaged over about 0.1 eV, and is negative since it favours the minority spin.", "The magnetic order is undecided, since no other order was obtained on this structure. The values are for the one that reached it.", "This is the lowest state found from 27 collinear starts. The list's distances and energies, per Co, are from rougher runs with fewer k-points, on the structure to which parallel spins first relaxed. The lowest of them is this state. The list leaves out further states, from +3.2 up.", "Parallel spins gain 10.2 meV per Co by a distortion that changes the crystal's symmetry, to which an opposed start led. No other order was obtained there, so none is compared with it.", "A distortion to a lower symmetry strains the crystal by up to 1.3% and shifts atoms by up to 0.04 Å, which is averaged out in the structure that is given."]}}